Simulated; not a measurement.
{"formula": "Sr2BiFeO6", "space_group": "Fm-3m", "property": "orbital make-up of the electronic states", "method": {"name": "r²SCAN+U (U = 2.5 eV on Fe), with Löwdin's projections of the states", "program": "our DFT code", "known_error": "In our tests on eleven compounds of Cr to Ni, VASP's U, which acts on other orbitals than our DFT code's, gave the d states 1 to 9 points more of the valence edge, in one made the lowest empty state another band's, and moved the d states' centre up by up to 0.4 eV and the anion's p down by up to 0.6 in the five where those were compared, while another choice of orbitals often changes a share by 10 to 60% of itself."}, "notes": ["Our DFT code projects the states on free atoms' orbitals, made orthogonal by Löwdin's method, and our own script averages over energy, so counts and shares are approximate.", "A shell's centre is the mean energy of the middle 80% of its filled states, over all its element's atoms, and its marks are the means around their 10% and 90% points. Its count includes its share of the bonds, so a formally empty shell has one too.", "What a shell has below the lowest energy that is counted, as in the 2s bands of N, O and F, is left out, so its count can be short.", "Energies are from the valence-band top, and states are counted down to −12 eV, or −17 for Bi 6s. A shell may have gaps between its marks, so its centre is a mean and needn't be a level. Weight in a distant band can pull a mark far out, and the centre too.", "The U lowers the filled states of the shell that it acts on and raises the empty ones, so these figures depend on its size.", "The shares of the highest filled and the lowest empty state are means over any states that are degenerate with them. Those within 0.3 eV can differ, since a flatter band nearby can outweigh that state.", "The rest of the states lies in shells that aren't named, such as most elements' outer s, or in no orbital, as between the atoms. Most metals' empty p shells aren't projected on, so their neighbours' counts and shares take in part of that weight.", "The empty d shell of Sr is projected on for the shares, and not for the counts.", "The d shell of Sr is wide enough to take in part of the neighbours' states, so its weight in the filled states can be too high.", "These states are calculated without spin–orbit coupling, which would split Bi 6p.", "The remaining notes are on the crystal's structure and ground state.", "In our tests on oxides, the gap in r²SCAN with a U missed measured ones by 0.5 eV on average, and was about as often too wide as too narrow.", "r²SCAN+U can choose the wrong magnetic order, or give one to a crystal that really has none."], "caution": "The crystal's structure or ground state is in some doubt; see the notes after the results.", "structure": {"cell": {"a": 8.11}, "sites": [["Sr", "8c", 0.25, 0.25, 0.25], ["Bi", "4a", 0, 0, 0], ["Fe", "4b", 0.5, 0.5, 0.5], ["O", "24e", 0.2556, 0, 0]], "relaxed_in": "r²SCAN+U (U = 2.5 eV on Fe)", "starting_structure": "a calculated one from the Materials Project"}, "values": {"filled_shells": {"Bi 6s": {"electrons_per_atom": 0.9, "centre_eV": -9.78, "lower_mark_eV": -10.2, "upper_mark_eV": -6.0}, "Bi 6p": {"electrons_per_atom": 1.1, "centre_eV": -5.01, "lower_mark_eV": -6.7, "upper_mark_eV": -2.4}, "Fe 3d": {"electrons_per_atom": 5.6, "centre_eV": -6.12, "lower_mark_eV": -7.3, "upper_mark_eV": -2.3}, "O 2p": {"electrons_per_atom": 5.2, "centre_eV": -2.76, "lower_mark_eV": -5.8, "upper_mark_eV": -1.3}}, "shares_within_0.3_eV_of_the_valence_band_top_percent": {"O 2p": 78, "Fe 3d": 18, "Bi 6p": 1, "the rest": 4}, "shares_within_0.3_eV_of_the_conduction_band_bottom_percent": {"O 2p": 37, "Bi 6s": 33, "Fe 3d": 2, "the rest": 28}, "shares_of_the_highest_filled_state_percent": {"O 2p": 78, "Fe 3d": 18, "the rest": 4}, "shares_of_the_lowest_empty_state_percent": {"Bi 6s": 35, "O 2p": 33, "the rest": 33}}, "ground_state": {"method": "r²SCAN+U", "program": "our DFT code", "energy_above_hull_meV_per_atom": 32, "magnetic_order": "antiferromagnetic"}, "notes_on_the_results": {"notes": ["The remaining notes are on the crystal's structure and ground state.", "The crystal lies 32 meV per atom above another structure of this formula, one from Alexandria in space group P2_1/c.", "In its magnetic order, a distortion strains the crystal by up to 0.2%, which is averaged out in the structure that is given."]}, "run_times": {"this_property": ["Our DFT code, r²SCAN+U single point with density of states, 2 runs (20 atoms, 100 k-points, 700-point k-mesh for the density of states, spin-polarised): 42 to 48 s each on 16 vCPUs (AMD EPYC).", "Of these, the runs added for the analysis of the shells (methods run: r²SCAN+U) used 11 vCPU-minutes.", "Of these, the runs added for the analysis of the band edges (methods run: r²SCAN+U) used 13 vCPU-minutes.", "A calculation may also rest on runs that weren't added for it."]}}